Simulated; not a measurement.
{"formula": "LiBa2ReN4", "space_group": "P2_1/m", "property": "surface energy and band edges", "of": {"face": "(1 0 0)", "termination": "2 N, with Ba at 0.41 Å beneath it as cut"}, "method": {"name": "r²SCAN on a slab, with HSE06 for the band edges that are marked so", "program": "dft", "known_error": "In our tests on ten faces, ionisation energies were on average 0.4 eV off in HSE06 and 0.8 in r²SCAN, and up to 1.1 and 1.7 too low (MgO), and seven faces' affinities 0.3 and 0.4 eV off on average, and up to 0.9 and 1.2; the surface energy is untested."}, "notes": ["The band edges are the crystal's own, and leave out the face's states in the gap.", "The cut breaks 17.8 Ba–N (2.80 to 2.98 Å) bonds per nm², for the two new faces together.", "The slab is bare and stoichiometric. A learned potential (PET-OMat) chose its cut and starting positions, from which r²SCAN relaxed it, with its middle held. A reconstruction may have been missed.", "The values leave out spin–orbit coupling.", "The remaining notes are on the crystal's structure and ground state.", "The gap in r²SCAN is typically 20 to 30% too narrow, by our tests."], "structure": {"cell": {"a": 6.54, "b": 6.002, "c": 7.485, "beta": 109.71}, "sites": [["Li", "2e", 0.15, 0.25, 0.3644], ["Ba", "2e", 0.6912, 0.25, 0.4217], ["Ba", "2e", 0.7647, 0.25, 0.946], ["Re", "2e", 0.2073, 0.25, 0.7861], ["N", "2e", 0.3727, 0.25, 0.0337], ["N", "2e", 0.3793, 0.25, 0.6343], ["N", "4f", 0.032, 0.0077, 0.7347]], "relaxed_in": "r²SCAN", "starting_structure": "a calculated one from the Materials Project", "slab": {"atoms": 48, "thickness_A": 18.5, "surface_cell": {"a": 6.0, "b": 7.48, "gamma": 90.0}}}, "values": {"surface_energy_J_per_m2": 0.87, "ionisation_energy_eV": 4.49, "electron_affinity_eV": 2.3, "ionisation_energy_hse06_eV": 4.92, "electron_affinity_hse06_eV": 2.09, "gap_at_face_eV": 1.71, "filled_surface_states_above_valence_top_eV": 0.48, "tensile_surface_stress_averaged_over_directions_N_per_m": 0.8, "outer_atoms_move_out_from_slab_middle_A": {"N": -0.16}}, "ground_state": {"method": "r²SCAN", "program": "dft", "energy_above_hull_meV_per_atom": 0, "magnetic_order": "none"}, "run_times": {"this_property": ["The learned potential PET-OMat, first guess at the structure, which DFT may not use (16 atoms): 7 s on 4 vCPUs (Intel Xeon).", "The learned potential PET-OMat, screening and relaxations of candidate slabs, 3 runs (at most 128 atoms): from 73 s (1 face) to 9.0 min (13 faces) on 16 vCPUs (AMD EPYC), summing to 12 min.", "r²SCAN relaxation in a fixed cell, 6 runs (cell with vacuum): from 17 s (32 atoms, 9 k-points, 6 steps) to 30 s (48 atoms, 9 k-points, 8 steps) on 16 vCPUs (Intel Xeon), summing to 2.5 min.", "r²SCAN single point, 5 runs (cell with vacuum): from 14 s (32 atoms, 12 k-points) to 37 s (48 atoms, 16 k-points) on 16 vCPUs (Intel Xeon), summing to 2.1 min.", "r²SCAN single point, 7 runs: from 15 s (16 atoms, 48 k-points) to 53 s (32 atoms, 12 k-points, cell with vacuum) on 4 vCPUs (Intel Xeon), summing to 3.0 min.", "r²SCAN single point with band energies, 3 runs (48 atoms, bands at 16 k-points, cell with vacuum): from 43 s (12 k-points) to 62 s (16 k-points) on 16 vCPUs (Intel Xeon), summing to 2.7 min.", "r²SCAN single point with band energies, 2 runs (16 atoms, bands at 1 k-point): 9 s (24 k-points) and 15 s (36 k-points) on 4 vCPUs (Intel Xeon).", "HSE06 single point with band energies (16 atoms, 36 k-points, bands at 2 k-points): 22 s on 16 vCPUs (Intel Xeon).", "HSE06 single point, 3 runs (32 atoms, 4 k-points, cell with vacuum): 29 to 42 s each on 16 vCPUs (Intel Xeon), summing to 1.8 min.", "Together these used 5.9 vCPU-hours.", "These runs were for 3 cuts of its faces together."]}}